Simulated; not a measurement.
{"formula": "Ba2Ir3ZnSn4", "space_group": "P-4m2", "property": "Bader charges", "method": {"name": "r²SCAN, with Bader's analysis of the density", "program": "our DFT code", "known_error": "In our tests on over 100 crystals, our DFT code's and VASP's mean charges of an element differed by 0.01 e in the median, and by about 0.3 e at most, in perchlorates, where our DFT code's match a calculation with all the electrons."}, "notes": ["Sites are numbered by element in the order of the structure's list, and are given only where an element's atoms differ by 0.05 e or more.", "A Bader charge is not an oxidation state: in a salt it's usually smaller, and in an alloy it also counts how the atoms share the space.", "Our own script averages the atoms' charges, and gives any maximum of the density on a bond between two like atoms of a non-metal or metalloid to those atoms.", "Electrons between the atoms, as in an electride, count as an atom's unless the density has a maximum there.", "The values leave out spin–orbit coupling."], "structure": {"cell": {"a": 4.699, "c": 10.793}, "sites": [["Ba", "2g", 0, 0.5, 0.2453], ["Ir", "1a", 0, 0, 0], ["Ir", "2g", 0, 0.5, 0.6233], ["Zn", "1b", 0.5, 0.5, 0], ["Sn", "1c", 0.5, 0.5, 0.5], ["Sn", "1d", 0, 0, 0.5], ["Sn", "2g", 0, 0.5, 0.8718]], "relaxed_in": "r²SCAN", "starting_structure": "a calculated one from the Alexandria database"}, "values": {"mean_charges_e": {"Ba": 1.28, "Ir": -1.29, "Zn": 0.0, "Sn": 0.33}, "charges_of_unlike_sites_e": {"Ir1": -1.15, "Ir2": -1.36, "Sn1": 0.53, "Sn2": 0.52, "Sn3": 0.13}, "mean_basin_volumes_Å3": {"Ba": 25.2, "Ir": 27.3, "Zn": 17.7, "Sn": 22.1}}, "ground_state": {"method": "r²SCAN", "program": "our DFT code", "energy_above_hull_meV_per_atom": 93, "magnetic_order": "none"}, "run_times": {"this_property": ["Our DFT code, r²SCAN single point with Bader charges (10 atoms, 384 k-points): 41 s on 4 vCPUs (AMD EPYC)."]}}